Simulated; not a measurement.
{"formula": "MnRu2", "space_group": "Cmcm", "property": "Mössbauer parameters", "of": {"nucleus": "99Ru"}, "method": {"name": "r²SCAN", "program": "dft", "known_error": "In our tests its isomer shifts missed 11 measured ones by 0.06 mm/s on average, of a range of 1.9."}, "notes": ["The parameters are for atoms at rest. Velocities are for the γ ray of 89.4 keV. The coupling is eQVzz, for the excited level's tabulated quadrupole moment Q of +231 mb (Stone, IAEA, INDC(NDS)-0833, 2021). A site's number counts its element's sites in the structure's order.", "The hyperfine field rests on the calculated magnetic order, leaves out its orbital and dipolar parts, which can be as large, and isn't given as a value. In our tests on two oxides, with parallel spins, it was 0.9 and 2.9 times the measured one.", "The isomer shift is against Ru metal, from the density at the nucleus by a straight line that is fitted to the measured shifts of 11 sites. Four of those are complex ions, which we calculated in salts of our own choice. We haven't compared this nucleus's calculated couplings with measured ones.", "The gradients are those of the magnetic state, whose order, uneven filling of the orbitals or slight distortion can give a site a gradient or an asymmetry that the structure's symmetry forbids.", "The remaining notes are on the crystal's structure and ground state.", "r²SCAN can give a metal moments that are too large, or that the real one lacks, and can choose the wrong order.", "r²SCAN's large moments on Mn made several metals' volumes over 5% too large in our tests."], "structure": {"cell": {"a": 2.737, "b": 13.789, "c": 4.274}, "sites": [["Mn", "4c", 0, 0.0581, 0.25], ["Ru", "4c", 0, 0.3898, 0.25], ["Ru", "4c", 0, 0.7243, 0.25]], "relaxed_in": "r²SCAN", "starting_structure": "a calculated one from the Alexandria database"}, "values": {"sites": {"Ru1": {"isomer_shift_mm_per_s": -0.02, "quadrupole_coupling_mm_per_s": 0.29, "Vzz_1e21_V_per_m2": 3.8, "asymmetry": 0.06, "Vzz_axis": "along b", "contact_hyperfine_field_T": null}, "Ru2": {"isomer_shift_mm_per_s": 0.05, "quadrupole_coupling_mm_per_s": -0.14, "Vzz_1e21_V_per_m2": -1.86, "asymmetry": 0.38, "Vzz_axis": "along c", "contact_hyperfine_field_T": null}}, "mean_isomer_shift_mm_per_s": 0.01}, "ground_state": {"method": "r²SCAN", "program": "dft", "energy_above_hull_meV_per_atom": 35, "magnetic_order": "antiferromagnetic"}, "notes_on_the_results": {"notes": ["At Ru1 the calculation gives a contact hyperfine field of size 2.0 T.", "At Ru2 the calculation gives a contact hyperfine field of size 1.4 T.", "By Löwdin's projections, Ru1's d orbitals hold 7.38 electrons, and dxy + dx²−y² − (dxz + dyz)/2 − dz² is +0.06, with z along the axis of Vzz; Ru2's d orbitals hold 7.25 electrons, and dxy + dx²−y² − (dxz + dyz)/2 − dz² is +0.04, with z along the axis of Vzz. These counts move charge from anions to cations, so they compare only between sites with like neighbours, and to about 0.03 electron. A positive imbalance makes Vzz more positive, but uneven p orbitals, which aren't counted, often outweigh it."]}, "run_times": {"this_property": ["r²SCAN single point with electric field gradients, 2 runs (12 atoms, spin-polarised): 43 s (540 k-points) and 82 s (1,134 k-points) on 16 vCPUs (AMD EPYC).", "r²SCAN single point (12 atoms, 540 k-points, spin-polarised): 63 s on 16 vCPUs (AMD EPYC).", "Together these used 50 vCPU-minutes."]}}